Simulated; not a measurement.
{"formula": "Pd7P", "space_group": "Aea2", "property": "Bader charges", "method": {"name": "r²SCAN, with Bader's analysis of the density", "program": "our DFT code", "known_error": "In our tests on over 100 crystals, our DFT code's and VASP's mean charges of an element differed by 0.01 e in the median, and by about 0.3 e at most, in perchlorates, where our DFT code's match a calculation with all the electrons."}, "notes": ["A Bader charge is not an oxidation state: in a salt it's usually smaller, and in an alloy it also counts how the atoms share the space.", "Our own script averages the atoms' charges, and gives any maximum of the density on a bond between two like atoms of a non-metal or metalloid to those atoms.", "Electrons between the atoms, as in an electride, count as an atom's unless the density has a maximum there."], "structure": {"cell": {"a": 9.057, "b": 9.77, "c": 5.387}, "sites": [["Pd", "4a", 0, 0, 0], ["Pd", "8b", 0.0447, 0.2342, 0.2635], ["Pd", "8b", 0.1914, 0.1095, 0.6488], ["Pd", "8b", 0.2156, 0.3691, 0.9098], ["P", "4a", 0, 0, 0.4257]], "relaxed_in": "r²SCAN", "starting_structure": "a calculated one from the Open Quantum Materials Database"}, "values": {"mean_charges_e": {"Pd": -0.04, "P": 0.26}, "mean_basin_volumes_Å3": {"Pd": 15.3, "P": 11.8}}, "ground_state": {"method": "r²SCAN", "program": "our DFT code", "energy_above_hull_meV_per_atom": 64, "magnetic_order": "none"}, "run_times": {"this_property": ["Our DFT code, r²SCAN single point with Bader charges (16 atoms, 384 k-points): 50 s on 16 vCPUs (Intel Xeon)."]}}